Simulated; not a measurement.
{"formula": "RbAgF3", "space_group": "I4/mcm", "property": "optical response and colour of a metal", "method": {"name": "r²SCAN", "program": "dft", "known_error": "In our tests on 21 metals, its reflectance near 633 nm missed the measured one by 4 percentage points in the median, but by 19 to 28 in copper, TiN and AuAl₂, and in an earlier test by 38 in VN."}, "notes": ["The spectrum is that of independent particles, without local fields or spin–orbit coupling. The free electrons' damping isn't calculated, but taken as 0.1 eV. The transitions between bands are smeared by 0.1 eV, and their lifetimes, which would smooth peaks and dips, are left out.", "A reflectance is a flat surface's at normal incidence, and the colour is that of its mirror reflection in daylight. They and ε are means over polarisations. The film is free-standing and has that mean ε, and the sunlight is AM1.5G. The sphere is far smaller than the wavelength, and a value for a range is a mean over photon energy. The dip is the lowest clear local minimum from 390 to 750 nm, and its place is only rough.", "r²SCAN puts the filled d bands of Ag too high, so any transitions from them begin too low, in a true metal by some tenths of an eV.", "The lowest plasmon is taken as the first energy at which ε₁ rises through zero with an ε₂ under 2, or under 5 if that zero is sharp. The strongest peak of energy loss can lie far higher."], "caution": "The crystal's structure or ground state is in some doubt; see the notes after the results.", "structure": {"cell": {"a": 6.179, "c": 8.664}, "sites": [["Rb", "4a", 0, 0, 0.25], ["Ag", "4d", 0, 0.5, 0], ["F", "4b", 0, 0.5, 0.25], ["F", "8h", 0.2415, 0.7415, 0]], "relaxed_in": "r²SCAN", "starting_structure": "a measured one from the Crystallography Open Database"}, "values": {"unscreened_plasma_energy_of_free_electrons_eV": 2.57, "least_unscreened_plasma_energy_over_polarisations_eV": 2.26, "polarisation_of_plasmon_and_onset": "along c", "lowest_plasmon_eV": 2.62, "interband_onset_eV": null, "width_of_clear_window_above_plasmon_eV": 7.7, "reflectance_percent": {"450 nm": 6, "550 nm": 69, "633 nm": 60, "650 nm": 61}, "permittivity_at_633_nm": {"ε1": -1.7, "ε2": 0.98}, "dip_in_reflectance": {"wavelength_nm": 630, "reflectance_percent": 60}, "interband_ε2": {"0.5 eV": 44, "0.75 eV": 11, "1 eV": 4.4, "1.25 eV": 2.0, "1.5 eV": 1.2, "2 eV": 0.83, "3 eV": 0.02, "5 eV": 0.13}, "plasmonic_quality_−ε1/ε2_at_633_nm": 1.7, "colour_CIELAB": {"L*": 84, "a*": -25, "b*": 65, "C*": 69}, "sunlight_absorbed_by_an_opaque_piece_percent": 38, "daylight_through_a_10_nm_film_percent": 94, "width_of_hyperbolic_range_eV": 0.0, "absorption_of_a_small_sphere_in_water_um2_per_um3": {"400 to 700 nm": 17, "700 to 1350 nm": 51}, "mean_interband_ε2_from_800_to_2500_nm": 9.4}, "ground_state": {"method": "r²SCAN", "program": "dft", "energy_above_hull_meV_per_atom": 0, "magnetic_order": "none"}, "notes_on_the_results": {"notes": ["The DFT code found the electrons' ground state again for the spectrum, with its own PAW datasets, at the structure that an earlier build had relaxed. The spectrum's ε₁ includes, at each photon energy, the part from the empty bands above those that are summed, and from the atoms' cores where their datasets allow that.", "The free electrons' plasma energy is 2.57 eV (2.3 across c and 3.1 along c). The plasmon is given for light polarised along c, where the crystal conducts best. With the transitions between bands, the lowest plasmon lies at 2.62 eV, where that polarisation's ε₁ rises through zero and ε₂, with the free electrons' part, is 0.08. By axis, the lowest plasmons are: 2.55 eV (a zero at 0.36 eV is too damped) across c and 2.62 eV along c.", "Up to 8 eV, the mean ε₂ of the transitions between bands has local peaks of 44 at 0.5 eV, 0.28 at 5.3 eV and 0.88 at 6.1 eV. For light polarised along c, the ε₂ of the transitions between bands is already over 1 at 0.3 eV, the lowest energy that is looked at, so no onset is given. But it falls under 1 higher up. Counting only energies below 5 eV, it stays there longest from 1.52 eV, and that stretch ends at 10.32 eV. It stays under 1 from the plasmon up to 10.32 eV, which is a clear window of 7.70 eV.", "At 633 nm, by axis, ε is −1.5 + 1.1i across c and −2.2 + 0.75i along c. Depending on the polarisation, it reflects 53% across c and 73% along c, a contrast of 20 points.", "Between 0.5 and 5 eV, a small sphere of it in water absorbs with its most prominent peak at 1.60 eV, where its cross-section for each volume is 125 μm² per μm³ and ε is −3.6 + 1.2i for the polarisation that absorbs most. The sphere's plasmon needs ε₁ near −3.5 and a small ε₂.", "From 0.36 eV to 0.46 eV, ε₁ is negative for one polarisation and positive for another, and that is the widest of several such stretches. But to count as hyperbolic it has to be larger in size than ε₂ in both, and no such range is 0.05 eV wide. Within that stretch it comes nearest at 0.40 eV, where ε is 6.0 + 42i across c and −49 + 43i along c.", "The remaining notes are on the crystal's structure and ground state.", "By the formula's charges, there are holes on its Ag or its anions, which r²SCAN may spread too far. So the real crystal may have moments or a gap, as most other salts with such holes do in our calculations."]}, "run_times": {"this_property": ["r²SCAN single point with independent-particle optics (10 atoms, 7×7×7 k-mesh, 51 empty bands, k·p interpolation between the k-points): 69 s on 16 vCPUs (Intel Xeon)."]}}